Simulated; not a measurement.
{"formula": "CrGeON", "space_group": "Pmc2_1", "property": "altermagnetism and spin splitting", "method": {"name": "r²SCAN", "program": "dft", "known_error": "Its classing of a given order agreed with a second analysis for all 137 antiferromagnets in our tests, so it is as sure as the calculated order and structure."}, "notes": ["The remaining notes are on the crystal's structure and ground state.", "r²SCAN can choose the wrong magnetic order, or give one to a crystal that really has none."], "caution": "The crystal's structure or ground state is in some doubt; see the notes after the results.", "structure": {"cell": {"a": 3.061, "b": 6.001, "c": 5.209}, "sites": [["Cr", "2a", 0, 0.1004, 0], ["Ge", "2b", 0.5, 0.3748, 0.4397], ["O", "2a", 0, 0.24, 0.5687], ["N", "2b", 0.5, 0.3511, 0.092]], "relaxed_in": "r²SCAN", "starting_structure": "a calculated one from the Open Quantum Materials Database"}, "values": {"is_altermagnet": false, "largest_spin_moment_within_a_sphere_μB": 3.14}, "ground_state": {"method": "r²SCAN", "program": "dft", "energy_above_hull_meV_per_atom": 659, "magnetic_order": "antiferromagnetic"}, "notes_on_the_results": {"notes": ["In the calculated order, spins are opposed in all of the Cr–Cr pairs at 2.87 Å and in all at 3.06 Å. The real crystal's pattern can be another.", "It isn't an altermagnet, since a translation takes one spin's atoms to the other's, which makes the two spins' bands the same at every k-point. Of the orders that were searched, the best altermagnet lies 232 meV per Cr higher. That compares the best order of each sort on the structure and k-points of the search's rougher runs, and so leaves out what each gains by relaxing.", "The remaining notes are on the crystal's structure and ground state.", "The crystal's relaxation moved far from the starting structure.", "Without a U, the gap in r²SCAN of a compound with moments on an open d shell can be several times too narrow."]}}